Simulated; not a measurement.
{"material": "amorphous SiO₂/largely crystalline HfO₂ with an oxide layer of 75% Sc and 25% Zr", "family": "dipole layers between amorphous silica and largely crystalline hafnia", "design": {"dopant": "Sc", "codopant": "Zr", "share": 25}, "added_cations_1e14_per_cm2": {"Sc": 5.44, "Zr": 1.81}, "method": "Learned potentials made this structure. NEP89 quenched the two films, and PET-MAD relaxed them, and then, with every mass set to 25 u, melted the middle of the stack at 5000 K, held it at 3200 K for 4.5 ps, cooled it to 1400 K in 9 ps and then to 100 K, and relaxed it. r²SCAN at 500 eV (PAW, Γ point, dipole correction) then relaxed it for up to 12 steps, towards 0.12 eV/Å. Atoms tagged 0 stayed where the potentials put them, and those tagged 2 moved as one body. The undoped stacks' and crystalline oxides' values were calculated beforehand in the DFT code, with the same PAW files. A threshold shift is the vacuum step of a blank, which is the same stack with a layer of HfO₂, less this stack's.", "check_against_measurements": "This method missed its check: for six elements, differences between mean shifts were 0.32 V off, where 0.25 was allowed and predicting no change gives 0.44. That supports a large change's direction, and not its size. The other quantities are unchecked. Measured with Sc alone, in other stacks: −0.05 V for a whole film of its oxide, with fixed charge taken out (Adachi et al., ECS Transactions 11(4), 157, 2007). No measured shift was compared for Zr.", "limits": "There is no silicon channel, gate metal or fixed charge, and the layer was put at the interface by hand. The potentials have no explicit long-range electrostatics. PET-MAD's energies favour large dipoles more than r²SCAN's do, so it probably exaggerates differences between layers. The slab's free faces can set its gap. The melt's height is fixed by an assumed volume for each oxide, which the added thickness mostly repeats.", "note": "This is one small glass. Its step scatters from glass to glass by 0.6 to 1.2 V, depending on the layer, so only the mean of many is a prediction. A state's shares are as the DFT code divides it among the atoms, and another division would give other shares.", "zero_of_the_shifts": "The blank only adds HfO₂ to HfO₂, which should shift nothing, yet its vacuum step lies 0.26 ± 0.05 V from that of the stack with no layer, for an unknown cause. So the zero of these shifts is unsure by about that much, and those from the blank were mostly more negative than the measured ones. This layer's mean shift is negative from the blank and positive from the stack with no layer, so the calculation doesn't show which way it moves a threshold.", "threshold_shift_of_all_cells_V": {"mean": -0.124, "standard_error": 0.065, "cells": 127, "mean_from_the_stack_with_no_layer": 0.14}, "r2SCAN": {"vacuum_step_hafnia_less_silica_eV": -2.162, "slab_gap_eV": 3.666, "highest_filled_state_shares": {"O": 0.95, "Si": 0.04, "Hf": 0.0, "Sc": 0.01, "Zr": 0.0}, "lowest_empty_state_shares": {"O": 0.4, "Si": 0.0, "Hf": 0.58, "Sc": 0.01, "Zr": 0.01}, "threshold_shift_V": 0.235, "largest_force_left_eV_per_angstrom": 0.091, "dopants": {"Sc": {"effective_coordination_number": 4.39, "oxygen_bond_angstrom": 2.043, "share_of_its_oxygens_on_Si": 0.48, "share_of_its_oxygens_on_Hf": 0.64}, "Zr": {"effective_coordination_number": 5.22, "oxygen_bond_angstrom": 2.087, "share_of_its_oxygens_on_Si": 0.46, "share_of_its_oxygens_on_Hf": 0.54}}, "Si_O_Si_bridges": 41, "oxygens_on_one_Si": 15, "O_O_bonds": 0}, "structure_from_the_learned_potentials": {"cell_angstrom": [10.5, 10.5, 29.0], "elements": "O O O O Si O O Si Si Si O O Si O O O O Si Si O O O O O Si Si O Si O O O O O Si Si Si O Si Si Si Si O O O O O O Si O O O O O O O O O O Si Si Si O O Si O O Si O O O Si O O O O O Hf O O Hf O O O O Hf O O O O O O O Hf O Hf O Hf O O Hf O O Hf Hf Hf Hf O Hf Hf O O Hf O O Hf O O O O O O Hf Hf O Hf O O O O O Hf Hf Hf O O Hf O Hf O O Hf O O O O Sc Sc Zr O Sc O O O O Sc O O O Sc Zr O O O Sc O", "tags": "101101000001100010010001011001010111111110001101100101011110111010010001211112222122122111112211122211121112211212122121211121121212222212211222111111111111111111111", "positions_angstrom": [[2.139, 6.072, 10.502], [8.428, 9.501, 7.503], [1.156, 2.772, 9.731], [2.04, 5.508, 14.25], [6.46, 1.243, 6.026], [3.886, 7.666, 11.416], [7.334, 5.438, 5.743], [0.918, 10.482, 6.54], [5.293, 10.36, 8.271], [8.407, 6.592, 6.202], [3.147, 2.494, 6.109], [9.838, 5.823, 14.114], [8.032, 8.948, 11.341], [2.041, 4.934, 6.08], [6.105, 4.55, 7.993], [6.341, 0.931, 7.619], [5.355, 0.173, 9.871], [0.314, 2.493, 8.353], [7.405, 8.448, 8.198], [2.136, 9.415, 10.246], [0.814, 1.424, 7.263], [8.409, 8.034, 5.371], [5.873, 8.886, 7.81], [4.716, 5.427, 10.024], [0.693, 5.272, 6.947], [7.067, 8.321, 13.947], [5.72, 1.67, 12.178], [3.574, 0.929, 6.154], [9.287, 2.164, 8.746], [5.039, 2.772, 9.852], [3.861, 0.274, 7.63], [1.553, 8.189, 12.556], [2.281, 0.068, 5.642], [0.752, 9.306, 9.385], [9.389, 9.065, 15.576], [2.46, 4.373, 13.196], [8.694, 4.547, 16.094], [0.758, 6.3, 9.727], [9.09, 1.224, 10.147], [9.483, 4.348, 14.625], [2.74, 8.865, 11.714], [7.872, 6.982, 7.694], [10.147, 10.115, 5.592], [5.003, 0.852, 5.356], [8.476, 0.096, 11.484], [0.168, 7.815, 9.745], [0.218, 3.897, 7.612], [5.854, 1.573, 10.539], [3.386, 10.129, 12.522], [9.927, 5.966, 6.176], [1.153, 6.205, 8.175], [8.818, 7.806, 16.464], [7.592, 0.254, 5.366], [0.413, 8.663, 15.162], [3.555, 4.084, 8.12], [7.451, 1.875, 10.354], [9.156, 7.926, 11.787], [7.468, 1.16, 14.363], [0.35, 3.578, 10.918], [6.264, 4.364, 6.361], [3.647, 6.091, 11.069], [10.221, 0.034, 9.765], [10.334, 5.04, 10.317], [4.898, 4.13, 9.034], [9.697, 2.38, 11.306], [6.743, 2.852, 5.912], [3.355, 4.049, 6.494], [1.231, 3.871, 12.218], [0.94, 9.397, 7.744], [4.732, 4.597, 5.806], [8.635, 9.6, 5.893], [7.549, 8.673, 9.804], [4.485, 9.478, 21.828], [4.796, 0.967, 15.315], [6.106, 1.751, 17.626], [0.63, 2.561, 17.641], [9.615, 4.217, 18.131], [7.254, 0.731, 23.588], [1.956, 9.476, 21.622], [0.714, 2.478, 23.21], [7.254, 7.734, 23.6], [8.351, 4.181, 19.911], [7.254, 4.226, 23.594], [4.811, 4.232, 23.637], [4.48, 0.717, 18.414], [4.81, 7.726, 23.639], [4.489, 2.48, 21.823], [5.864, 4.143, 19.286], [8.67, 8.821, 14.134], [2.925, 2.947, 13.916], [3.079, 4.201, 19.911], [3.145, 9.664, 17.988], [5.959, 2.478, 23.217], [9.732, 9.477, 21.831], [1.878, 2.663, 15.874], [8.512, 9.451, 18.396], [7.076, 2.421, 19.445], [4.812, 0.73, 23.639], [7.205, 5.986, 21.639], [5.958, 9.478, 23.22], [0.562, 4.227, 19.601], [3.146, 7.846, 19.87], [1.768, 9.472, 19.532], [0.709, 5.978, 23.213], [1.794, 2.493, 19.466], [4.37, 7.79, 18.051], [8.368, 0.802, 19.959], [3.371, 7.728, 22.108], [5.953, 5.979, 23.22], [3.278, 2.338, 18.008], [8.588, 2.452, 18.025], [8.618, 7.73, 22.121], [0.532, 9.348, 17.802], [7.204, 9.48, 21.635], [6.894, 5.939, 19.501], [4.488, 5.98, 21.82], [10.066, 4.232, 23.641], [0.268, 3.418, 15.04], [2.007, 7.731, 23.586], [0.611, 0.754, 19.594], [9.734, 5.982, 21.827], [1.73, 5.961, 19.523], [6.928, 9.439, 19.591], [3.096, 0.73, 20.007], [3.374, 4.229, 22.105], [6.295, 9.157, 15.088], [5.802, 0.711, 19.92], [1.961, 2.481, 21.622], [5.82, 6.254, 17.524], [2.007, 4.225, 23.579], [6.529, 0.429, 15.918], [3.376, 0.728, 22.105], [8.622, 4.23, 22.12], [10.067, 0.73, 23.64], [9.736, 2.482, 21.827], [0.712, 9.476, 23.212], [8.316, 7.639, 20.027], [8.624, 0.729, 22.117], [2.007, 0.726, 23.576], [3.024, 4.257, 16.401], [9.619, 7.698, 18.412], [1.958, 5.985, 21.626], [10.065, 7.726, 23.644], [7.209, 2.484, 21.633], [0.514, 6.02, 17.708], [1.986, 9.428, 16.17], [2.152, 6.042, 16.122], [7.852, 1.936, 12.685], [8.526, 3.569, 13.542], [10.364, 7.552, 13.266], [2.118, 0.75, 15.498], [3.202, 6.051, 18.144], [6.777, 8.775, 12.408], [5.696, 9.567, 17.81], [4.187, 4.276, 18.1], [3.192, 7.775, 16.258], [0.607, 7.699, 19.795], [3.658, 5.012, 12.299], [7.484, 6.232, 16.173], [9.629, 0.674, 18.196], [5.8, 7.702, 19.643], [8.416, 5.967, 18.162], [9.071, 0.03, 16.198], [3.978, 1.16, 13.546], [6.944, 6.781, 14.387]]}, "structure_after_r2SCAN": {"cell_angstrom": [10.5, 10.5, 29.0], "elements": "O O O O Si O O Si Si Si O O Si O O O O Si Si O O O O O Si Si O Si O O O O O Si Si Si O Si Si Si Si O O O O O O Si O O O O O O O O O O Si Si Si O O Si O O Si O O O Si O O O O O Hf O O Hf O O O O Hf O O O O O O O Hf O Hf O Hf O O Hf O O Hf Hf Hf Hf O Hf Hf O O Hf O O Hf O O O O O O Hf Hf O Hf O O O O O Hf Hf Hf O O Hf O Hf O O Hf O O O O Sc Sc Zr O Sc O O O O Sc O O O Sc Zr O O O Sc O", "tags": "101101000001100010010001011001010111111110001101100101011110111010010001211112222122122111112211122211121112211212122121211121121212222212211222111111111111111111111", "positions_angstrom": [[2.142, 6.042, 10.502], [8.428, 9.501, 7.503], [1.163, 2.762, 9.725], [2.047, 5.453, 14.183], [6.46, 1.243, 6.026], [3.897, 7.632, 11.406], [7.334, 5.438, 5.743], [0.918, 10.482, 6.54], [5.293, 10.36, 8.271], [8.407, 6.592, 6.202], [3.147, 2.494, 6.109], [9.844, 5.782, 14.124], [8.04, 8.933, 11.32], [2.041, 4.934, 6.08], [6.105, 4.55, 7.993], [6.341, 0.931, 7.619], [5.343, 0.161, 9.87], [0.314, 2.493, 8.353], [7.405, 8.448, 8.198], [2.17, 9.402, 10.216], [0.814, 1.424, 7.263], [8.409, 8.034, 5.371], [5.873, 8.886, 7.81], [4.732, 5.428, 10.011], [0.693, 5.272, 6.947], [7.056, 8.27, 13.888], [5.719, 1.648, 12.157], [3.574, 0.929, 6.154], [9.287, 2.164, 8.746], [5.048, 2.772, 9.852], [3.861, 0.274, 7.63], [1.555, 8.17, 12.501], [2.281, 0.068, 5.642], [0.771, 9.296, 9.376], [9.394, 8.956, 15.504], [2.474, 4.314, 13.141], [8.713, 4.41, 16.022], [0.765, 6.29, 9.723], [9.108, 1.199, 10.128], [9.519, 4.28, 14.562], [2.758, 8.831, 11.67], [7.872, 6.982, 7.694], [10.147, 10.115, 5.592], [5.003, 0.852, 5.356], [8.502, 0.067, 11.476], [0.19, 7.811, 9.753], [0.218, 3.897, 7.612], [5.854, 1.557, 10.515], [3.419, 10.077, 12.483], [9.927, 5.966, 6.176], [1.153, 6.205, 8.175], [8.835, 7.689, 16.381], [7.592, 0.254, 5.366], [0.417, 8.573, 15.084], [3.555, 4.084, 8.12], [7.453, 1.825, 10.335], [9.145, 7.882, 11.752], [7.532, 1.136, 14.316], [0.344, 3.565, 10.896], [6.264, 4.364, 6.361], [3.657, 6.062, 11.052], [10.246, 0.022, 9.766], [10.334, 5.033, 10.314], [4.898, 4.13, 9.034], [9.702, 2.359, 11.289], [6.743, 2.852, 5.912], [3.355, 4.049, 6.494], [1.223, 3.84, 12.196], [0.94, 9.397, 7.744], [4.732, 4.597, 5.806], [8.635, 9.6, 5.893], [7.556, 8.68, 9.791], [4.468, 9.321, 21.722], [4.846, 0.955, 15.231], [6.088, 1.656, 17.562], [0.626, 2.405, 17.546], [9.61, 4.064, 18.03], [7.237, 0.574, 23.482], [1.939, 9.319, 21.516], [0.697, 2.321, 23.105], [7.237, 7.577, 23.494], [8.354, 4.035, 19.811], [7.237, 4.07, 23.488], [4.794, 4.075, 23.531], [4.477, 0.575, 18.33], [4.793, 7.569, 23.533], [4.472, 2.323, 21.717], [5.867, 4.011, 19.192], [8.666, 8.744, 14.072], [2.934, 2.888, 13.855], [3.078, 4.045, 19.807], [3.147, 9.531, 17.881], [5.942, 2.322, 23.111], [9.715, 9.32, 21.725], [1.889, 2.534, 15.789], [8.53, 9.307, 18.331], [7.069, 2.284, 19.348], [4.795, 0.573, 23.533], [7.188, 5.83, 21.533], [5.94, 9.321, 23.114], [0.566, 4.081, 19.495], [3.148, 7.705, 19.765], [1.772, 9.32, 19.421], [0.692, 5.822, 23.107], [1.788, 2.346, 19.36], [4.383, 7.648, 17.943], [8.362, 0.664, 19.861], [3.354, 7.571, 22.002], [5.936, 5.822, 23.114], [3.266, 2.187, 17.905], [8.581, 2.306, 17.923], [8.601, 7.573, 22.016], [0.545, 9.202, 17.703], [7.187, 9.323, 21.529], [6.9, 5.802, 19.388], [4.471, 5.823, 21.714], [10.049, 4.075, 23.536], [0.295, 3.336, 14.96], [1.99, 7.574, 23.48], [0.62, 0.602, 19.502], [9.717, 5.825, 21.721], [1.742, 5.81, 19.416], [6.924, 9.297, 19.486], [3.099, 0.578, 19.906], [3.357, 4.072, 21.999], [6.309, 9.123, 15.033], [5.797, 0.568, 19.835], [1.944, 2.324, 21.516], [5.851, 6.136, 17.413], [1.99, 4.068, 23.473], [6.563, 0.397, 15.839], [3.359, 0.572, 22.0], [8.605, 4.073, 22.014], [10.05, 0.573, 23.534], [9.72, 2.325, 21.722], [0.695, 9.319, 23.106], [8.312, 7.481, 19.927], [8.607, 0.572, 22.011], [1.99, 0.569, 23.47], [3.005, 4.124, 16.327], [9.628, 7.552, 18.319], [1.941, 5.828, 21.52], [10.048, 7.57, 23.538], [7.192, 2.327, 21.527], [0.536, 5.882, 17.617], [2.014, 9.307, 16.066], [2.142, 5.92, 16.054], [7.855, 1.928, 12.632], [8.542, 3.557, 13.474], [10.377, 7.492, 13.198], [2.165, 0.632, 15.4], [3.237, 5.906, 18.058], [6.772, 8.753, 12.364], [5.701, 9.44, 17.732], [4.194, 4.118, 18.001], [3.2, 7.643, 16.18], [0.613, 7.548, 19.702], [3.676, 4.953, 12.257], [7.509, 6.105, 16.061], [9.637, 0.536, 18.111], [5.799, 7.555, 19.546], [8.43, 5.826, 18.061], [9.074, -0.088, 16.143], [4.004, 1.117, 13.472], [6.92, 6.73, 14.319]]}, "run_times": ["melt and quench of 2 cells with the learned potential PET-MAD, 64 runs (165 atoms): 1,986 to 4,777 s each on 4 vCPUs (AMD EPYC, Intel Xeon).", "r²SCAN relaxation, 128 runs (165 atoms): 116 to 967 s each on 16 vCPUs (AMD EPYC, Intel Xeon).", "HSE06 single point, 4 runs (165 atoms): 430 to 681 s each on 16 vCPUs (AMD EPYC)."]}